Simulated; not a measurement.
{"formula": "ZrS2", "space_group": "P-3m1", "property": "point defect", "of": {"defect": "Ta on Zr's site"}, "method": {"name": "r²SCAN+rVV10 supercell at one k-point, searched from several starting structures in PBEsol, corrected for its size, and set against HSE06's band edges", "program": "VASP 6.6.1, with our DFT code for the band edges and the permittivity, and pydefect 0.10.1 for the correction"}, "notes": ["Charges from +1 to −1 were calculated, in a supercell of 54 atoms whose images lie 11.0 Å apart. There, at one mean-value k-point, away from Γ, VASP relaxed nine defect structures with PBEsol, and then, with r²SCAN+rVV10, the best at each charge that the defect held. A relaxation stops, often at its first step in the second functional, once it is predicted to gain under 4 meV more in the first or 8 meV in the second, and that gain is counted. One that runs out of steps may have up to 50 meV left. The size correction (after Kumagai and Oba) uses a static permittivity of 6 to 43 by axis.", "Only the nearest neighbours are listed, so longer bonds may be left out.", "Spin–orbit coupling is left out, though it is strong in the 5d shell of Ta, so any level or spin that involves that shell is less sure.", "The remaining notes are on the crystal's structure and ground state.", "A crystal with this formula and space group has been made, but this one began from another, predicted structure, and needn't have the same arrangement of atoms.", "The gap in r²SCAN+rVV10 is typically 20 to 30% too narrow, by our tests."], "caution": "Some of these results are doubtful; see the notes after them.", "values": {"host_band_gap_eV": 1.68, "stable_charges": [1, 0], "further_charges_may_be_stable": true, "transition_levels": [{"charges": "+1/0", "above_valence_band_eV": null, "below_conduction_band_eV": null}], "formation_energy_with_fermi_level_at_valence_band_top_eV": {"+1": -0.75, "0": null}, "formation_energy_with_fermi_level_in_mid_gap_eV": 0.09, "growth_for_these_energies": {"favours_the_defect": "most", "chemical_potentials_from_elements_at_0_K_eV": {"Ta": -2.25, "Zr": -4.01}, "in_equilibrium_with": ["solid TaS₂ from the Materials Project"]}, "unpaired_electrons": {"+1": 0, "0": 1}}, "structure": {"cell": {"a": 3.674, "c": 5.862}, "sites": [["Zr", "1a", 0, 0, 0], ["S", "2d", "1/3", "2/3", 0.2461]], "relaxed_in": "r²SCAN+rVV10", "starting_structure": "a guess, made by putting other elements into another crystal's structure, and relaxing or resizing it with learned potentials"}, "ground_state": {"method": "r²SCAN+rVV10", "program": "our DFT code", "energy_above_hull_meV_per_atom": 0, "magnetic_order": "none"}, "notes_on_the_results": {"notes": ["Aligned by the mean electrostatic potential, HSE06's valence-band top lies 0.31 eV below r²SCAN+rVV10's, and its conduction-band bottom 0.20 eV above r²SCAN+rVV10's, whose gap is 1.17 eV with the supercell's settings. Unless it is said below, a deep level stays put while those edges move, so its depth changes by that edge's shift.", "It isn't known whether the defect can turn negative.", "At a charge of +1, it has 6 S at 2.47 Å, where Zr had 6 S at 2.57 Å. At a charge of 0 the defect has the localised electron. 35% of its orbital is on one Ta, with 22% in all on two Zr nearby. The Ta's 6 bonds to S, of 2.47 Å, change by between −0.01 and +0.03 Å.", "The following capture's numbers are only for information, and aren't settled, since the energy of one of its two charges isn't. At a charge of 0 the defect can capture a hole from the valence-band top, which frees 1.24 eV. The atoms then move, by 0.8 amu^½ Å in mass-weighted distance, and give 0.21 eV to phonons, so the emission peaks at 1.03 eV. Of that relaxation, 0.18 eV is the correction for the cell's size, mostly for the ions' polarisation beyond it. The motion and its forces are only those within the cell. They relax too little within the cell for the phonons' energy to be told from noise, but by a classical estimate the band is 0.25 eV wide at half its height at 300 K. As it came, that energy is 37 meV, for a Huang–Rhys factor of 5.7, which is only for information. The two states' parabolas cross 1.3 eV up, which is the classical barrier to capture without light. Any error in HSE06's gap passes into these energies.", "Where Ta has a partly filled d or f shell, its levels are less sure, since r²SCAN misplaces such a shell. At a charge of −1 the extra electrons spread widely from each of the search's usual starting structures that settled in PBEsol, whose conduction band lies too low. So three distorted starting structures were relaxed again at a k-point where that band lies 0.22 eV higher. None gave a settled structure with those electrons localised in the gap. A DX centre isn't ruled out.", "At a charge of 0 the electron is loosely trapped. In our tests such ones came out up to 1.1 eV deeper than in HSE06, so that charge's energy and levels aren't settled.", "These numbers aren't settled, and are only for information. With the Fermi level at the valence-band top, the formation energy came out at 0.49 eV at a charge of 0 and 2.56 eV at −1. A localised carrier's energy is from an orbital of the distorted cell without it, and moves with its band edge from r²SCAN to HSE06. Counted from the valence-band top, the runs put the level (+1/0) at 1.24 eV.", "With the Fermi level less than 0.75 eV above the valence-band top its energy is below zero, so it would form until it had pushed the Fermi level back.", "The remaining notes are on the crystal's structure and ground state.", "The crystal's relaxation began in space group P-3m1 with 9 atoms in the primitive cell, and ended within 0.03 Å of a smaller cell in that group."], "on_the_method": {"known_error": "Twenty donors' levels were 0.15 eV from measured ones on average, but the seven deeper than 0.1 eV were 0.4 off and the worst 1.4; formation energies were 0.5 eV off for Schottky and Frenkel pairs, nearly all in halides, and a like calculation of neutral oxygen vacancies was 0.8 eV off."}}, "run_times": {"this_property": ["Our DFT code, r²SCAN single point, 2 runs (3 atoms): 3 s (144 k-points) and 4 s (700 k-points) on 4 vCPUs (AMD EPYC).", "Our DFT code, r²SCAN single point with band energies, 2 runs (3 atoms, 144 k-points): 4 s (bands at 41 k-points) and 6 s (bands at 127 k-points) on 4 vCPUs (AMD EPYC).", "Our DFT code, HSE06 single point with band energies (3 atoms, 288 k-points, bands at 3 k-points): 15 s on 16 vCPUs (Intel Xeon).", "Our DFT code, r²SCAN single point with band energies (3 atoms, 288 k-points, bands at 4 k-points): 4 s on 4 vCPUs (Intel Xeon).", "Our DFT code, r²SCAN DFPT Γ-point phonons, permittivity and Born charges with their ground state (3 atoms, 288 k-points, further k-points of its own for the field's response): 17 s on 4 vCPUs (Intel Xeon).", "pydefect, finite-size charge corrections, 14 runs: 2 to 4 s each on 4 vCPUs (Intel Xeon), summing to 44 s.", "Its runs, timed or not, include those on the perfect crystal, and any on an element, but not those behind its hull of competing phases."]}}